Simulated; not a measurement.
{"formula": "C24H32CuN8O4S2", "space_group": "P-1", "property": "magnetic ground state among collinear orders", "method": {"name": "r²SCAN+rVV10", "program": "dft", "known_error": "On insulators without a U in our tests, it told rightly whether a magnet has a net moment or is an antiferromagnet in 124 of 135, missed measured ordered moments by 0.4 μB on average, and gave an order to 9 of 22 that really have none. Its competing phases and elements may have used one too. Put on one zero, their energies agreed within 0.13 meV per atom in nine of ten, but about one magnetic run in fifty ended in another state."}, "notes": ["The moments are spins alone, and a site's is that within a sphere whose radius is about 0.4 of its atom's shortest bond.", "A label such as N2 counts that element's sites, in the structure's order.", "Without a U, the gap in r²SCAN+rVV10 of a compound with moments on an open d shell can be several times too narrow."], "caution": "Some of these results are doubtful; see the notes after them.", "structure": {"cell": {"a": 7.328, "b": 9.121, "c": 10.389, "alpha": 79.72, "beta": 89.8, "gamma": 75.11}, "sites": [["N", "2i", 0.1257, 0.817, 0.5374], ["N", "2i", 0.159, 0.9548, 0.8458], ["N", "2i", 0.1898, 0.8444, 0.1161], ["N", "2i", 0.2346, 0.4218, 0.0152], ["H", "2i", 0.0455, 0.7112, 0.3433], ["H", "2i", 0.0635, 0.0838, 0.2526], ["H", "2i", 0.182, 0.3356, 0.2075], ["H", "2i", 0.1193, 0.4992, 0.6213], ["H", "2i", 0.1284, 0.6494, 0.9156], ["H", "2i", 0.2026, 0.2179, 0.6463], ["H", "2i", 0.2109, 0.4423, 0.4762], ["H", "2i", 0.2233, 0.7823, 0.4712], ["H", "2i", 0.2383, 0.2997, 0.8683], ["H", "2i", 0.1031, 0.5409, 0.1589], ["H", "2i", 0.3724, 0.5966, 0.958], ["H", "2i", 0.3459, 0.451, 0.1917], ["H", "2i", 0.2893, 0.5242, 0.8278], ["H", "2i", 0.3913, 0.9877, 0.9349], ["H", "2i", 0.3975, 0.0788, 0.2483], ["H", "2i", 0.4727, 0.8412, 0.5636], ["Cu", "1a", 0, 0, 0], ["C", "2i", 0.0491, 0.2062, 0.4791], ["C", "2i", 0.0719, 0.2851, 0.5914], ["C", "2i", 0.0839, 0.9148, 0.7444], ["C", "2i", 0.0889, 0.4487, 0.5384], ["C", "2i", 0.1939, 0.8687, 0.6412], ["C", "2i", 0.2178, 0.2947, 0.9741], ["C", "2i", 0.2148, 0.4375, 0.1515], ["C", "2i", 0.2572, 0.5554, 0.9235], ["C", "2i", 0.3023, 0.7795, 0.2012], ["C", "2i", 0.3409, 0.9556, 0.8491], ["C", "2i", 0.3834, 0.873, 0.643], ["C", "2i", 0.4565, 0.9178, 0.7476], ["O", "2i", 0.1782, 0.171, 0.4059], ["O", "2i", 0.1847, 0.1812, 0.0446], ["S", "2i", 0.4539, 0.6851, 0.32]], "relaxed_in": "r²SCAN+rVV10", "starting_structure": "a measured one from the Crystallography Open Database"}, "values": {"magnetic_order": "ferromagnetic", "kind_of_order_is_decided_in_this_method": false, "net_moment_μB_per_formula_unit": 1.0, "magnetisation_T": 0.018, "site_moments_μB": {"N2": 0.06, "N3": 0.03, "Cu": 0.68}, "list_of_orders": [{"order": "spins opposed in all of the Cu–Cu pairs at 7.33 Å, all at 9.12 Å and all at 10.39 Å", "energy_meV_per_magnetic_atom": -0.1}, {"order": "spins opposed in all of the Cu–Cu pairs at 7.33 Å, none at 9.12 Å and all at 10.39 Å", "energy_meV_per_magnetic_atom": -0.1}, {"order": "spins opposed in all of the Cu–Cu pairs at 7.33 Å, none at 9.12 Å and none at 10.39 Å", "energy_meV_per_magnetic_atom": -0.1}, {"order": "spins opposed in all of the Cu–Cu pairs at 7.33 Å, all at 9.12 Å and none at 10.39 Å", "energy_meV_per_magnetic_atom": 0.0}, {"order": "parallel spins", "energy_meV_per_magnetic_atom": 0}]}, "ground_state": {"method": "r²SCAN+rVV10", "program": "dft", "energy_above_hull_meV_per_atom": 180}, "notes_on_the_results": {"notes": ["By their coarse meshes of k-points, the list's energies can be several meV off.", "Its volume ends 6% smaller than in the measured structure from which it began. The calculation leaves out thermal and zero-point expansion.", "The magnetic order is undecided, since the lowest states are too close to rank with confidence. One of them has opposed spins and no net moment, and the values are for another. The spins lie 7.3 Å or more apart and hardly couple, so they would be paramagnetic at all but the lowest temperatures.", "No state is clearly lower than this one, of those found from nine collinear starts. The list's distances and energies, per Cu, are from rougher runs with fewer k-points, on the structure relaxed from parallel spins. With the full k-points, and relaxed only where that promised a gain, the best other state lies 0.1 meV per Cu lower. That is so slight that parallel spins are shown by convention. The gap depends on the order: in r²SCAN+rVV10 and on the same k-points, another state, with opposed spins and no net moment, has a gap that is 0.05 eV wider. The list leaves out further states, from 0.0 up."]}}